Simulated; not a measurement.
{"molecule": "Hf(SiCl3)Cl3", "what": "The cross section and rate for the ionisation of trichloro(trichlorosilyl)hafnium by electrons, with its polarisability, in the gas", "formula": "Cl6HfSi", "ligands": {"SiCl3": "trichlorosilyl"}, "about": "Each species is calculated as one molecule in vacuum, in its lowest form found. Molecules are chosen to fill series, and some have never been made.", "series": ["The ions of M(SiCl3)Cl3, in the gas", "The ions of HfCl3X, in the gas"], "method": {"structure": "The lowest form found of the neutral, a singlet, from starts that the learned potential OrbMol-v2 proposed. It was relaxed in ωB97X-D3(BJ), in PySCF.", "cross_section": "The binary-encounter-Bethe (BEB) model of Kim and Rudd (Phys. Rev. A 50, 3954), a formula with no fitted constant, on the binding and kinetic energies of Hartree–Fock orbitals from PySCF 2.15.1. Those are in def2-TZVP. The level with the largest share (96%) of the orbital that ωB97X-D3(BJ)'s ion lacks is moved to ωB97M-V's vertical ionisation energy, as is any that lies above that, and the others keep Hartree–Fock's energies, which are often too deep. The rates depend strongly on those levels, so they're rougher than the peak. It's the total over all the ions that a collision gives, but leaves out excitation followed by autoionisation. Orbitals of like energies are listed together. Atoms beyond Ne have that basis uncontracted, and SBKJC core potentials, after Huo and Kim (Chem. Phys. Lett. 319, 576). Ionisation from those cores is left out.", "on_G₀W₀'s_levels": "The same sum, on ωB97X-D3(BJ)'s orbitals in that basis, with their binding energies from PySCF's G₀W₀ (density-fitted, by analytic continuation), and with no level moved. Each estimates a band of the photoelectron spectrum, without spin–orbit coupling, though beyond about 20 eV a real band often breaks up into satellites. Levels that DFT puts deeper than 40 eV only keep DFT's energies, and are marked so. A level's make-up is Löwdin's, in the free atoms' orbitals.", "dipole_and_polarisability": "ωB97M-V without its VV10 term, in PySCF, with all electrons in x2c-TZVPPall and diffuse functions. The polarisability is the electronic part alone, from the dipole in small static fields."}, "checks_against_measurements": ["On 1 measured peak cross section of a transition metal's compound, BEB on Hartree–Fock's levels is off by 0.30 Å² (2.0%), but that is too few to judge. BEB on G₀W₀'s levels is off by 9.7%.", "The rates, and the cross sections away from the peak, aren't checked.", "On 23 measured first photoelectron bands of transition metals' compounds (mostly closed shells), G₀W₀ is off by a mean of 0.25 eV (2.6%) and at most 0.7 eV, which passes the limit of 5% that was set beforehand. Their deeper levels aren't checked.", "On 16 measured polarisabilities (of hydrides, halides, three metallocenes and OsO4), ωB97M-V is off by a mean of 0.31 Å³ (3.6%), which passes the limit of 6% that was set beforehand, as do its trends. It had no case like this one, so this counts as unchecked."], "vertical_ionisation_energy_eV": {"ωB97M-V": 9.92, "PBE0-D3(BJ)": 9.71, "r²SCAN-D4": 9.53, "B2GP-PLYP-D3(BJ)": 9.82}, "Hartree–Fock_orbitals_[binding_eV,kinetic_eV,electrons]": [[10.8, 23.6, 2, "moved to the ionisation energy"], [12.5, 24.9, 2], [12.9, 24.3, 4], [13.3, 23.5, 2], [13.7, 22.5, 10], [14.1, 22.3, 4], [14.9, 19.8, 2], [14.9, 25.8, 4], [15.6, 21.7, 6], [19.2, 16.6, 2], [30.0, 15.5, 10], [31.2, 12.4, 2], [47.5, 43.1, 6], [84.2, 33.2, 2]], "BEB_cross_section_Å²": {"10 eV": 0.0116, "12 eV": 0.337, "15 eV": 2.09, "20 eV": 8.09, "30 eV": 16.0, "50 eV": 22.3, "70 eV": 23.5, "100 eV": 22.6, "200 eV": 17.6, "500 eV": 10.2, "1000 eV": 6.1}, "its_peak": {"eV": 72, "Å²": 23.5}, "BEB_rate_coefficient_for_Maxwellian_electrons_m³_per_s": {"kT = 2 eV": {"value": 3.4e-16, "with_the_methods'_highest_and_lowest_ionisation_energies": [3.4e-16, 3.8e-16]}, "kT = 3 eV": {"value": 3.5e-15, "with_the_methods'_highest_and_lowest_ionisation_energies": [3.5e-15, 3.7e-15]}, "kT = 5 eV": {"value": 2.7e-14, "with_the_methods'_highest_and_lowest_ionisation_energies": [2.7e-14, 2.8e-14]}, "kT = 10 eV": {"value": 1.6e-13, "with_the_methods'_highest_and_lowest_ionisation_energies": [1.6e-13, 1.6e-13]}}, "on_G₀W₀'s_levels": {"G₀W₀_levels_[binding_eV,kinetic_eV,electrons,make-up]": [[10.0, 24.3, 2, "47% Cl 3p"], [11.7, 25.3, 2, "100% Cl 3p"], [12.1, 24.5, 4, "99% Cl 3p"], [12.4, 23.9, 2, "100% Cl 3p"], [12.8, 22.7, 10, "96% Cl 3p"], [13.2, 22.8, 4, "86% Cl 3p"], [13.7, 20.0, 2, "72% Cl 3p, 20% Si 3p"], [13.8, 25.8, 4, "80% Cl 3p"], [14.5, 21.5, 6, "78% Cl 3p"], [17.5, 16.6, 2, "50% Cl 3p, 28% Si 3s"], [25.3, 15.5, 10, "87% Cl 3s"], [26.3, 12.3, 2, "75% Cl 3s"], [43.2, 43.1, 6, "98% Hf 5p", "DFT's"], [75.5, 33.6, 2, "98% Hf 5s", "DFT's"]], "BEB_cross_section_Å²": {"12 eV": 0.331, "15 eV": 3.47, "20 eV": 10.4, "30 eV": 19.2, "50 eV": 25.8, "70 eV": 26.8, "100 eV": 25.6, "200 eV": 19.6, "500 eV": 11.2, "1000 eV": 6.71}, "its_peak": {"eV": 68, "Å²": 26.8}, "BEB_rate_coefficient_for_Maxwellian_electrons_m³_per_s": {"kT = 2 eV": 4.7e-16, "kT = 3 eV": 4.7e-15, "kT = 5 eV": 3.5e-14, "kT = 10 eV": 1.9e-13}, "agreement": "Its first level, at 10.04 eV, is 1% above ωB97M-V's vertical ionisation energy. Its peak is 14% above that on Hartree–Fock's levels, and its rate at kT = 3 eV is 36% above theirs."}, "in_ωB97M-V": {"dipole_moment_D": 2.18, "mean_polarisability_Å³": 22.2}, "atoms_in_ωB97X-D3(BJ)_Å": "Hf 0.000 0.000 0.000; Cl -0.447 1.529 3.578; Si -1.551 0.677 2.077; Cl -2.993 2.021 1.526; Cl -2.495 -0.965 2.856; Cl 0.924 2.011 -0.658; Cl 1.492 -1.500 0.923; Cl -1.493 -0.921 -1.499", "run_times": ["ωB97X-D3(BJ) relaxations of a neutral species, with its vibrations, and its single points in four functionals and with spin–orbit coupling, and its ions at that structure, its Hartree–Fock orbitals and its dipole in small fields, in PySCF (8 atoms): 1,339 s on 8 vCPUs (AMD EPYC).", "ωB97X-D3(BJ) single points of a neutral and its cation, with the neutral's Hartree–Fock orbitals and G0W0 levels, in PySCF (8 atoms): 246 s on 8 vCPUs (AMD EPYC)."]}